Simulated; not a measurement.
{"formula": "SrBiO3", "space_group": "C2/m", "property": "orbital make-up of the electronic states", "method": {"name": "r²SCAN, with Löwdin's projections of the states", "program": "our DFT code", "known_error": "In our tests on 61 crystals, our DFT code and VASP agreed within 0.05 eV on a centre and 1 point on a share nine times in ten, but another choice of orbitals often changes a share by 10 to 60% of itself, and typically moves a centre by 0.1 eV, or by 0.3 for an early metal's d and 0.7 for a metal's p."}, "notes": ["Our DFT code projects the states on free atoms' orbitals, made orthogonal by Löwdin's method, and our own script averages over energy, so counts and shares are approximate.", "A shell's centre is the mean energy of the middle 80% of its filled states, over all its element's atoms, and its marks are the means around their 10% and 90% points. Its count includes its share of the bonds, so a formally empty shell has one too.", "What a shell has below the lowest energy that is counted, as in the 2s bands of N, O and F, is left out, so its count can be short.", "Energies are from the valence-band top, and states are counted down to −12 eV, or −17 for Bi 6s. A shell may have gaps between its marks, so its centre is a mean and needn't be a level. Weight in a distant band can pull a mark far out, and the centre too.", "The shares of the highest filled and the lowest empty state are means over any states that are degenerate with them. Those within 0.3 eV can differ, since a flatter band nearby can outweigh that state.", "The rest of the states lies in shells that aren't named, such as most elements' outer s, or in no orbital, as between the atoms. Most metals' empty p shells aren't projected on, so their neighbours' counts and shares take in part of that weight.", "The empty d shell of Sr is projected on for the shares, and not for the counts.", "The d shell of Sr is wide enough to take in part of the neighbours' states, so its weight in the filled states can be too high.", "These states are calculated without spin–orbit coupling, which would split Bi 6p."], "values": {"filled_shells": {"Bi 6s": {"electrons_per_atom": 1.4, "centre_eV": -8.96, "lower_mark_eV": -11.0, "upper_mark_eV": -1.4}, "Bi 6p": {"electrons_per_atom": 1.2, "centre_eV": -4.66, "lower_mark_eV": -6.1, "upper_mark_eV": -3.0}, "O 2p": {"electrons_per_atom": 5.1, "centre_eV": -2.85, "lower_mark_eV": -5.5, "upper_mark_eV": -1.7}}, "shares_within_0.3_eV_of_the_valence_band_top_percent": {"O 2p": 72, "Bi 6s": 22, "Bi 6p": 2, "Sr 4d": 1, "the rest": 4}, "shares_within_0.3_eV_of_the_conduction_band_bottom_percent": {"O 2p": 47, "Bi 6s": 27, "Bi 6p": 16, "Sr 4d": 2, "the rest": 8}, "shares_of_the_highest_filled_state_percent": {"O 2p": 73, "Bi 6s": 22, "Bi 6p": 1, "Sr 4d": 1, "the rest": 3}, "shares_of_the_lowest_empty_state_percent": {"O 2p": 46, "Bi 6s": 26, "Bi 6p": 17, "Sr 4d": 2, "the rest": 9}}, "structure": {"cell": {"a": 10.366, "b": 6.044, "c": 6.062, "beta": 124.71}, "sites": [["Sr", "4i", 0.2475, 0, 0.7265], ["Bi", "2a", 0, 0, 0], ["Bi", "2d", 0, 0.5, 0.5], ["O", "4i", 0.264, 0, 0.1539], ["O", "8j", 0.0637, 0.2569, 0.3272]], "relaxed_in": "r²SCAN", "starting_structure": "a calculated one from the Alexandria database"}, "ground_state": {"method": "r²SCAN", "program": "our DFT code", "energy_above_hull_meV_per_atom": 19, "magnetic_order": "none"}, "notes_on_the_results": {"notes": ["The remaining notes are on the crystal's structure and ground state.", "The crystal lies 19 meV per atom above another structure of this formula, a measured one (COD 1008815) in space group P2_1/c.", "At its size, the gap in r²SCAN is typically 20 to 40% too narrow, by our tests, and can be under half the real one."]}, "run_times": {"this_property": ["Our DFT code, r²SCAN single point with density of states, 2 runs (10 atoms, 6×6×6 k-mesh, 11×11×11 k-mesh for the density of states): 17 to 20 s each on 16 vCPUs (AMD EPYC).", "Of these, the runs added for the analysis of the shells (methods run: r²SCAN) used 4.5 vCPU-minutes.", "Of these, the runs added for the analysis of the band edges (methods run: r²SCAN) used 5.3 vCPU-minutes.", "A calculation may also rest on runs that weren't added for it."]}}